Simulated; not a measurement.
{"formula": "BeS", "space_group": "R3m", "property": "piezoelectric response", "method": {"name": "r²SCAN, from the Berry phases and stresses of strained cells, the Born charges and the vibrations at Γ, at 0 K", "program": "dft", "known_error": "In our tests of r²SCAN on three crystals like wurtzite, d₃₃ was 2 to 20% from the measured one, and a soft crystal's coefficients, or those whose electrons' and atoms' parts largely cancel, can be much further off."}, "notes": ["The coefficients are the independent ones of one domain, in Voigt's notation, with x along a and y in the plane of a and b. e is for a held strain, and d for a free crystal. Both change sign in the inverted crystal.", "The remaining notes are on the crystal's structure and ground state.", "The gap in r²SCAN is typically 20 to 30% too narrow, by our tests."], "caution": "Some of these results are doubtful; see the notes after them.", "structure": {"cell": {"a": 3.442, "c": 168.762}, "sites": [["Be", "3a", 0, 0, 0], ["Be", "3a", 0, 0, 0.0334], ["Be", "3a", 0, 0, 0.0668], ["Be", "3a", 0, 0, 0.1168], ["Be", "3a", 0, 0, 0.1668], ["Be", "3a", 0, 0, 0.2167], ["Be", "3a", 0, 0, 0.2667], ["Be", "3a", 0, 0, 0.3167], ["Be", "3a", 0, 0, 0.3834], ["Be", "3a", 0, 0, 0.4335], ["Be", "3a", 0, 0, 0.4834], ["Be", "3a", 0, 0, 0.5334], ["Be", "3a", 0, 0, 0.5834], ["Be", "3a", 0, 0, 0.6334], ["Be", "3a", 0, 0, 0.6834], ["Be", "3a", 0, 0, 0.7501], ["Be", "3a", 0, 0, 0.8001], ["Be", "3a", 0, 0, 0.8501], ["Be", "3a", 0, 0, 0.9001], ["Be", "3a", 0, 0, 0.95], ["S", "3a", 0, 0, 0.0125], ["S", "3a", 0, 0, 0.0459], ["S", "3a", 0, 0, 0.0793], ["S", "3a", 0, 0, 0.1293], ["S", "3a", 0, 0, 0.1793], ["S", "3a", 0, 0, 0.2292], ["S", "3a", 0, 0, 0.2792], ["S", "3a", 0, 0, 0.3292], ["S", "3a", 0, 0, 0.396], ["S", "3a", 0, 0, 0.446], ["S", "3a", 0, 0, 0.4959], ["S", "3a", 0, 0, 0.5459], ["S", "3a", 0, 0, 0.5959], ["S", "3a", 0, 0, 0.6458], ["S", "3a", 0, 0, 0.6959], ["S", "3a", 0, 0, 0.7626], ["S", "3a", 0, 0, 0.8126], ["S", "3a", 0, 0, 0.8626], ["S", "3a", 0, 0, 0.9125], ["S", "3a", 0, 0, 0.9625]], "relaxed_in": "r²SCAN", "starting_structure": "a guess, made by putting other elements into another crystal's structure, and relaxing or resizing it with learned potentials"}, "values": {"largest_longitudinal_e_C_per_m2": 0.28, "largest_longitudinal_d_pC_per_N": 1.6, "largest_shear_d_pC_per_N": 2.6, "size_of_hydrostatic_d_pC_per_N": 0.0, "largest_longitudinal_g_mV_m_per_N": 24.6, "largest_thickness_coupling_k2_percent": 0.6, "largest_shear_thickness_coupling_k2_percent": 0.9, "largest_clamped_film_e31f_C_per_m2": 0.23, "largest_harvesting_figure_GPa": 0.85, "e_C_per_m2": {"e15": 0.13, "e22": -0.15, "e31": 0.13, "e33": -0.28}, "d_pC_per_N": {"d15": 1.7, "d22": -0.9, "d31": 0.8, "d33": -1.6}, "elastic_constants_GPa": {"C11": 200, "C12": 53.4, "C13": 39.1, "C33": 215, "C44": 62.3, "C14": 13.8}}, "ground_state": {"method": "r²SCAN", "program": "dft", "energy_above_hull_meV_per_atom": 0, "magnetic_order": "none"}, "notes_on_the_results": {"notes": ["The longitudinal e is largest in size along c, at −0.28 C/m². Of that, −0.79 comes from the electrons with the atoms held, and +0.51 from the atoms' shifts, which follow the vibration at 563 cm⁻¹ (78% Be and 22% S, by kinetic energy).", "A plate's most nearly longitudinal thickness vibration has a coupling k² of up to 0.6%, with the plate's normal along c. Along it, the static permittivity with the cell held is 7.1, and the stiffness against stretching is 215 GPa. A shear thickness vibration's k² is up to 0.9%, with the normal along (x, y, z) = (0.00, −0.57, 0.82). Its motion is along (x, y, z) = (0.00, 0.83, 0.55), with an e of 0.22 C/m² in size and a stiffness at zero field of 86.1 GPa. The static permittivity along that normal is 7.1.", "In a film that its substrate holds in the plane, the transverse coefficient e₃₁,f, which is the charge on its faces for a stretch in the plane, is up to 0.23 C/m² in size, with the film's normal along (x, y, z) = (0.00, 0.83, 0.56). With that normal, e₃₁,f is −0.23 C/m² for a stretch along (x, y, z) = (0.00, −0.56, 0.83), against +0.20 for one across that. Of the −0.23, −0.68 comes from the electrons with the atoms held, and +0.45 from the atoms' shifts, to which the vibration at 564 cm⁻¹ (78% Be and 22% S, by kinetic energy) gives +0.28. The harvesting figure e₃₁,f²/ε is up to 0.85 GPa, with the normal along (x, y, z) = (0.00, 0.83, 0.56), where the film's relative permittivity is 7.1.", "In size, the largest longitudinal d is 1.6 pC/N, along c. The largest voltage coefficient g of a plate with electrodes on its faces, which is d over the free crystal's permittivity, both along its normal, is 24.6 mV m/N, along c. The largest shear coefficient of any cut is 2.6 pC/N in size, with the field along (x, y, z) = (0.00, −0.56, 0.83), and the shear in a plane that contains the field. The hydrostatic coefficient, which is the polarisation that an equal pressure on all sides gives, is 0.0 pC/N in size. For a field along the polar axis, in whichever sense gives the larger result, the least of the three principal strain coefficients is −0.8 pC/N. That is no further from zero than its error of 0.8 pC/N, so its sign isn't settled.", "The electrons' and the atoms' parts largely cancel, so e and the figures that follow from it are rough."]}, "run_times": {"this_property": ["r²SCAN DFPT Γ-point phonons, permittivity and Born charges with their ground state (40 atoms, 49 k-points, further k-points of its own for the field's response): 3.5 min on 16 vCPUs (AMD EPYC).", "r²SCAN single point with Berry-phase polarisation, 5 runs (40 atoms, 7×7×7 k-mesh): 25 to 61 s each on 16 vCPUs (AMD EPYC), summing to 4.2 min.", "Together these used 2.1 vCPU-hours."]}}